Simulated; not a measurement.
{"formula": "Ba", "space_group": "Im-3m", "property": "the thermal expansion, the Grüneisen parameter, and the volume and bulk modulus when warm", "method": {"name": "quasi-harmonic phonons, starting from the crystal as relaxed in r²SCAN", "program": "The DFT code; the learned potential PET-OMAD; the learned potential PET-MAD; the learned potential PET-OMat", "settings": {"functional": "r2SCAN", "axes": false}, "run_in": "r²SCAN", "by_quantity": ["bulk modulus: r²SCAN, Reuss's bound at 300 K", "Grüneisen parameter, linear thermal expansion: r²SCAN, quasi-harmonic to first order, at 300 K", "heat capacity: r²SCAN, quasi-harmonic to first order, at constant pressure, with the electrons' part, if any, at 300 K"], "in_general": "Phonons at a few wavevectors are calculated with the crystal pulled and pushed, after relaxing it in the chosen functional. Grüneisen's relation gives the expansion, at the volume of 0 K. Further anharmonicity and magnetic disorder are left out. For 50 simple crystals at 300 K, PBEsol and r²SCAN were typically 5–10% off measurement, and one time in ten a quarter off (Adachi, 2009; Corruccini and Gniewek, 1961; others). The DFT code gives the forces and stresses. Our own scripts take the compliance and the phonons by finite differences, and sum over the modes. Learned potentials, on structures that they relaxed, usually guide the choice of wavevectors and swelling.", "caveats": ["Learned potentials only chose its wavevectors and screened its stability.", "Here the full approximation takes each frequency as a straight line in the strain. In our test on seven cubic crystals, a fifth to a third of its rise over the first-order value came from that simplification.", "This first-order formula was chosen here over the full quasi-harmonic one because it matched measured expansions better, and this crystal may have been among those compared."]}, "values": {"mean_linear_thermal_expansion_at_300_K_by_r²SCAN_in_10⁻⁶/K": 19.8, "mean_linear_thermal_expansion_from_300_to_1000_K_by_r²SCAN_in_10⁻⁶/K": null, "mean_Grüneisen_parameter_at_300_K_by_r²SCAN": 0.75, "thermal_pressure_coefficient_at_300_K_by_r²SCAN_in_MPa/K": 0.49, "Reuss_bulk_modulus_at_300_K_by_r²SCAN_in_GPa": "8.0 (and 8.3 at 0 K without vibrations)", "heat_capacity_at_constant_pressure_at_300_K_by_r²SCAN_in_J/(K·mol_of_atoms)": 26.1, "volume_at_300_K_with_vibrations_by_r²SCAN_in_Å³_per_atom": "66.21 (and 65.05 without them)", "mean_linear_thermal_expansion_at_300_K_in_the_full_quasi-harmonic_approximation_by_r²SCAN_in_10⁻⁶/K": 20.9, "share_of_the_positive_part_of_the_expansion_at_300_K_that_modes_with_a_negative_Grüneisen_parameter_cancel_by_r²SCAN_in_%": 0}, "structure": {"cell": {"a": 5.067}, "sites": [["Ba", "2a", 0, 0, 0]], "relaxed_in": "r²SCAN", "starting_structure": "a measured one from the Crystallography Open Database"}, "notes_on_the_results": {"notes": ["Thermal expansion, quasi-harmonic to first order, in the DFT code with r²SCAN. The phonons are frozen waves at 14 special wavevectors, in supercells of up to 12 atoms, with the crystal pulled and pushed by up to 0.8%. As a check, a set that samples the zone more coarsely (12 special wavevectors, in supercells of up to 6 atoms) gives a mean coefficient of 19.8 × 10⁻⁶/K and a mean Grüneisen parameter of 0.75. Both sets were chosen by the learned potentials PET-MAD and PET-OMat, which give −46.6 and 38.4 × 10⁻⁶/K for the mean coefficient, on structures that the potentials relaxed and DFT didn't.", "At 300 K the mean linear coefficient is 19.8 × 10⁻⁶/K. The mean coefficient is 18.7 at 100 K, 19.5 at 200 K, 20.0 at 400 K, 20.2 at 500 K and 20.6 at 700 K. By 1000 K its mean length has changed by over 1.7%, beyond which this first-order theory isn't trusted. At face value, and if the crystal stays solid, it gives 21.1 at 1000 K, 21.7 at 1300 K and an average of 20.5 from 300 to 1000 K, which isn't counted as a result. The modes and the stiffness are kept as at 0 K, so a real crystal's coefficient usually rises further when hot.", "At 300 K the coefficient is the mean Grüneisen parameter, 0.75, times the heat capacity, 0.65 J/(K cm³), over three times the bulk modulus, 8.3 GPa by Reuss's bound, all at the volume that zero-point motion gives at 0 K. The first two multiply to the thermal pressure coefficient, by which the pressure rises at fixed volume: 0.49 MPa/K. The full quasi-harmonic approximation, which lets the crystal soften as it swells, gives 20.9 × 10⁻⁶/K, which is no surer. Here the full approximation takes each frequency as a straight line in the strain. In our test on seven cubic crystals, a fifth to a third of its rise over the first-order value came from that simplification.", "The lowest third of the modes, at 32 cm⁻¹ on average, have a Grüneisen parameter of 0.85, and add 7.2 × 10⁻⁶/K to the mean coefficient. For the middle third (50 cm⁻¹) those are 0.59 and 5.0, and for the highest (67 cm⁻¹) 0.83 and 7.0. In the coarser set of wavevectors the parameters differ from these by up to 0.03, and the frequencies by up to 2%. The electrons add 0.5 × 10⁻⁶/K to the mean coefficient. No mode at these wavevectors has a negative Grüneisen parameter.", "Zero-point motion changes the static crystal's volume by +0.21%, and warming to 300 K by a further +1.58%, which makes 66.21 Å³ per atom. That takes the bulk modulus from the static crystal's 8.3 GPa to 8.0. The heat capacity at 300 K is 25.7 J/(K·mol of atoms) at constant volume, and 26.1 at constant pressure. Of each, 0.9 is the electrons'.", "The calculated modes' frequencies follow, in cm⁻¹ at the volume of 0 K, with each one's Grüneisen parameter under an even pressure in brackets. At q = (1/6, 0, 0), which stands for 2.8% of the zone: 2 × 17 (0.36), 20 (1.27). At q = (1/3, 1/6, 0), which stands for 11.1% of the zone: 25 (1.07), 36 (0.26), 50 (0.93). At q = (1/2, 1/3, 0), which stands for 11.1% of the zone: 29 (1.12), 48 (0.10), 70 (1.16). At q = (1/2, 1/6, 1/6), which stands for 11.1% of the zone: 33 (0.81), 51 (0.61), 64 (0.89). At q = (2/3, 1/3, 1/6), which stands for 11.1% of the zone: 36 (0.61), 59 (0.57), 70 (0.99). At q = (1/6, 1/6, 1/6), which stands for 3.7% of the zone: 2 × 23 (0.82), 43 (0.65). At q = (1/3, 1/3, 1/6), which stands for 11.1% of the zone: 32 (1.09), 43 (0.53), 64 (0.94). At q = (1/2, 1/2, 1/6), which stands for 5.6% of the zone: 35 (1.20), 51 (0.32), 71 (1.25). At q = (1/2, 1/3, 1/3), which stands for 11.1% of the zone: 43 (1.00), 55 (0.98), 67 (1.04). At q = (1/2, 0, 0), which stands for 2.8% of the zone: 46 (1.26), 2 × 48 (0.36). At q = (2/3, 1/6, 0), which stands for 11.1% of the zone: 44 (0.52), 59 (0.32), 69 (0.73). At q = (5/6, 1/6, 1/6), which stands for 3.7% of the zone: 49 (0.18), 2 × 69 (0.58). At P, which stands for 0.9% of the zone: 3 × 58 (1.12). At q = (5/6, 0, 0), which stands for 2.8% of the zone: 67 (0.46), 2 × 69 (0.39). Here q is in the reciprocal axes of the conventional cell.", "In DFT the crystal is stable at the wavevectors that were calculated, near the volume that zero-point motion gives it, and hasn't been tested elsewhere. The electrons are smeared by 0.25 eV, which can hide an instability that comes from states near the Fermi level. The crystal is stable throughout the zone in the learned potentials PET-OMAD, PET-MAD and PET-OMat, on structures that the potentials relaxed and DFT didn't. Left out are defects, melting and other changes of phase, and any anharmonicity beyond the modes' shift with strain."]}, "run_times": {"this_calculation": ["The learned potential PET-OMAD, relaxation, and quasi-harmonic phonons in supercells (1-atom unit cell): 34 s on 4 vCPUs (AMD EPYC).", "The learned potential PET-MAD, relaxation, and quasi-harmonic phonons in supercells (1-atom unit cell): 30 s on 4 vCPUs (AMD EPYC).", "The learned potential PET-OMat, relaxation, and quasi-harmonic phonons in supercells (1-atom unit cell): 27 s on 4 vCPUs (AMD EPYC).", "r²SCAN single point, 36 runs: from 3 s (1 atom, 16×16×16 k-mesh) to 71 s (6 atoms, 80 k-points) on 4 vCPUs, summing to 22 min.", "r²SCAN single point, 24 runs (12 atoms): from 16 s to 53 s (both of those: 40 k-points) on 16 vCPUs, summing to 10 min.", "Together these used 4.3 vCPU-hours."]}}